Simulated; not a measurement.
{"material": "amorphous Hf₈₂Mg₁₀La₈ oxide", "nominal_atomic_percent": {"Hf": 28.67, "La": 2.8, "Mg": 3.5, "O": 65.03}, "how_its_cells_were_made": "The learned potential PET-MAD-S 1.6 cooled 6 melts of about 100 atoms (starting temperature 4200 to 4500 K) at 93 to 98 K/ps, with its pressure corrected to DFT's, to 45% of their starting temperature, and then to 300 K in a few ps. VASP, in r²SCAN+rVV10 without spin, then relaxed each glass's atoms and volume at 0 K. Springs kept the hot anions from pairing. So fast a quench leaves more disorder than a real glass has, and the composition may really crystallise or unmix.", "cell": "Number 4 of 6. One cell's values scatter about the glass's.", "atoms_in_the_cell": {"Hf": 29, "La": 4, "Mg": 3, "O": 67}, "structure": {"method": "A learned potential's quench, last relaxed in r²SCAN+rVV10 by our DFT code.", "cubic_cell_side_angstrom": 10.914, "positions_angstrom": {"Hf": [[5.43, 2.19, 10.18], [0.01, 4.68, 4.04], [9.17, 7.64, 3.71], [5.19, 9.49, 10.45], [1.64, 8.86, 10.45], [3.39, 2.86, 4.3], [3.44, 10.34, 4.48], [4.78, 5.37, 1.78], [7.93, 5.58, 0.84], [2.53, 4.7, 7.25], [1.01, 6.21, 1.21], [1.0, 8.78, 3.22], [8.37, 4.82, 6.59], [6.61, 9.89, 5.19], [5.81, 2.62, 6.29], [8.19, 7.86, 8.07], [3.56, 8.43, 7.36], [7.73, 3.43, 3.47], [5.92, 0.93, 2.67], [7.22, 0.06, 8.25], [10.58, 3.16, 1.16], [10.43, 5.67, 9.54], [2.69, 3.73, 10.82], [0.5, 9.8, 6.57], [0.11, 6.81, 6.5], [8.43, 2.88, 9.38], [10.31, 0.13, 9.88], [8.76, 8.66, 0.39], [2.86, 0.67, 1.05]], "La": [[3.08, 0.94, 7.96], [5.19, 6.14, 5.06], [5.47, 5.72, 9.07], [10.64, 2.16, 6.74]], "Mg": [[8.92, 0.34, 2.31], [6.28, 8.32, 2.56], [0.64, 1.22, 3.68]], "O": [[6.73, 4.73, 2.35], [3.3, 1.78, 10.2], [7.52, 10.86, 3.64], [6.87, 4.4, 5.2], [3.46, 9.62, 0.51], [4.8, 9.14, 5.89], [1.18, 10.85, 0.0], [4.04, 4.51, 3.46], [5.3, 10.87, 9.01], [7.49, 2.01, 2.04], [5.04, 2.42, 8.16], [0.13, 6.69, 3.11], [3.76, 1.31, 2.94], [9.47, 6.07, 5.11], [10.48, 8.98, 10.14], [2.79, 9.45, 8.9], [9.84, 9.16, 2.52], [7.36, 9.31, 6.95], [5.01, 8.06, 9.0], [10.12, 2.05, 10.42], [2.52, 10.21, 6.32], [7.87, 9.41, 9.41], [1.23, 5.38, 5.49], [4.13, 3.93, 5.99], [0.77, 4.44, 10.65], [5.21, 10.01, 3.51], [1.81, 10.68, 3.01], [1.68, 2.34, 1.16], [10.74, 8.44, 4.95], [7.41, 3.23, 7.43], [7.33, 8.13, 4.41], [8.18, 6.87, 9.93], [2.64, 8.53, 4.25], [7.22, 1.33, 9.91], [6.66, 9.14, 0.83], [1.81, 2.85, 7.39], [3.37, 4.51, 9.07], [9.03, 10.64, 0.5], [6.74, 3.86, 10.03], [3.84, 6.43, 7.05], [2.97, 5.56, 0.87], [9.04, 1.0, 8.26], [0.01, 0.32, 5.29], [3.98, 1.31, 5.58], [9.17, 4.29, 10.72], [5.93, 2.35, 4.13], [1.17, 6.93, 10.11], [10.17, 1.8, 2.54], [9.47, 6.27, 7.73], [6.64, 0.74, 6.37], [9.39, 3.52, 5.05], [10.0, 6.52, 0.57], [7.0, 6.3, 7.19], [5.0, 6.97, 2.96], [9.69, 3.93, 8.11], [0.59, 0.21, 8.09], [0.9, 4.44, 2.29], [0.92, 5.61, 7.99], [4.6, 3.53, 0.67], [8.06, 7.27, 2.0], [5.1, 0.68, 0.77], [1.6, 8.01, 6.97], [9.95, 8.62, 7.37], [9.27, 4.42, 2.46], [5.99, 6.2, 0.36], [1.62, 8.12, 1.47], [1.38, 2.89, 4.44]]}}, "density": {"method": "The volume that VASP's r²SCAN+rVV10 gave after the learned potential's quench.", "known_error": "It was 4% from the measured density (root mean square) in 45 oxide glasses and dense films.", "g_per_cm3": 8.78}, "thermal_conductivity": {"method": "Calculated by the harmonic theory of Allen and Feldman, in r²SCAN+rVV10 without spin, by our plane-wave PAW DFT code. That relaxed the cell's atoms again at its volume, to 0.003 eV/Å, and found its force constants by perturbation theory, at 500 eV and Γ. They were interpolated to 4×4×4 wavevectors, with the long-ranged forces of the Born charges. A mode's diffusivity sums its couplings to the others by the heat flux, and we gave that sum's delta function a Gaussian's standard deviation of 1.1 meV, which is four spacings of the lower half of the modes. The modes have Bose–Einstein statistics, and the structure is frozen at every temperature. Anharmonicity, the long free paths of sound waves, any electrons' heat and a film's interfaces are left out.", "known_error": "It usually reads low, and it failed its check on films. For about 55 bulk oxide glasses at room temperature, it gave a median 0.8 of the measured value, and 0.65 to 1.1 for eight in ten. About a quarter of those were measured as diffusivities, which we multiplied by our own heat capacities. For 19 oxide and nitride films the median was 0.8 too, but that range was 0.5 to 1.6, and it predicted the changes between one laboratory's films no better than assuming none. In–Zn and In–Ga–Zn oxides read 0.45 to 0.75, and no oxide of Hf or Zr could be checked. Other temperatures are nearly unchecked, and the cold values can be much lower still, as Si₃N₄'s was at 100 K.", "at_300_k_w_per_m_k": 0.837, "along_x_y_and_z_at_300_k_w_per_m_k": [0.829, 0.829, 0.853], "by_temperature_w_per_m_k": {"100 K": 0.415, "150 K": 0.572, "200 K": 0.691, "250 K": 0.776, "300 K": 0.837, "400 K": 0.912, "500 K": 0.953, "600 K": 0.978}}, "dielectric_response": {"method": "Perturbation theory in r²SCAN+rVV10 by our DFT code, on a shifted 2×2×2 mesh, with the ions' part from the harmonic modes at Γ. One soft mode can dominate that part in a cell.", "known_error": "These weren't themselves checked against measurements. In 356 oxide cells both constants were a median 2% above those of a method in VASP, whose static constant erred by about 25% against measured oxides. That one was 1.6 to 1.8 times too high for five of nine films with much La or Zr, and only 0.4 to 0.6 of the four highest measured constants, those of Nb₂O₅, SrTa₂O₆, LaLuO₃ and a bismuth borate.", "electronic_dielectric_constant": 4.27, "static_dielectric_constant": 18.7, "mean_born_charges_e": {"Hf": 4.92, "La": 4.23, "Mg": 2.17, "O": -2.48}}, "run_times": ["r²SCAN+rVV10 relaxation, perturbation theory with a field and Allen–Feldman sums in our DFT code (103 atoms): 871 s on 16 vCPUs (AMD EPYC)."]}